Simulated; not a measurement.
{"formula": "NiAl3", "space_group": "P4_2/n", "property": "optical response and colour of a metal", "method": {"name": "r²SCAN", "program": "dft", "known_error": "In our tests on 21 metals, its reflectance near 633 nm missed the measured one by 4 percentage points in the median, but by 19 to 28 in copper, TiN and AuAl₂, and in an earlier test by 38 in VN."}, "notes": ["The spectrum is that of independent particles, without local fields or spin–orbit coupling. The free electrons' damping isn't calculated, but taken as 0.1 eV. The transitions between bands are smeared by 0.1 eV, and their lifetimes, which would smooth peaks and dips, are left out.", "A reflectance is a flat surface's at normal incidence, and the colour is that of its mirror reflection in daylight. They and ε are means over polarisations. The film is free-standing and has that mean ε, and the sunlight is AM1.5G. The sphere is far smaller than the wavelength, and a value for a range is a mean over photon energy.", "The lowest plasmon is taken as the first energy at which ε₁ rises through zero with an ε₂ under 2, or under 5 if that zero is sharp. The strongest peak of energy loss can lie far higher. Over 8 eV ε₁ often grazes zero, so the plasmon can be many eV wide, and another zero could have counted. Its energy hasn't been tested against measurement."], "caution": "The crystal's structure or ground state is in some doubt; see the notes after the results.", "values": {"unscreened_plasma_energy_of_free_electrons_eV": 4.14, "least_unscreened_plasma_energy_over_polarisations_eV": 3.85, "polarisation_of_plasmon_and_onset": "across c", "lowest_plasmon_eV": 17.35, "interband_onset_eV": null, "reflectance_percent": {"450 nm": 65, "550 nm": 65, "633 nm": 68, "650 nm": 69}, "permittivity_at_633_nm": {"ε1": -13, "ε2": 26}, "interband_ε2": {"0.5 eV": 159, "0.75 eV": 99, "1 eV": 69, "1.25 eV": 42, "1.5 eV": 34, "2 eV": 26, "3 eV": 16, "5 eV": 6.7}, "plasmonic_quality_−ε1/ε2_at_633_nm": 0.48, "colour_CIELAB": {"L*": 85, "a*": 1, "b*": 1, "C*": 1}, "sunlight_absorbed_by_an_opaque_piece_percent": 28, "daylight_through_a_10_nm_film_percent": 16, "width_of_hyperbolic_range_eV": 0.0, "absorption_of_a_small_sphere_in_water_um2_per_um3": {"400 to 700 nm": 11, "700 to 1350 nm": 2.9}, "mean_interband_ε2_from_800_to_2500_nm": 74}, "structure": {"origin_choice": 2, "cell": {"a": 9.73, "c": 4.784}, "sites": [["Ni", "8g", 0.0378, 0.2073, 0.0301], ["Al", "8g", 0.0252, 0.5766, 0.7321], ["Al", "8g", 0.1127, 0.2175, 0.5352], ["Al", "8g", 0.1407, 0.666, 0.2176]], "relaxed_in": "r²SCAN", "starting_structure": "a calculated one from the Open Quantum Materials Database"}, "ground_state": {"method": "r²SCAN", "program": "dft", "energy_above_hull_meV_per_atom": 45, "magnetic_order": "none"}, "notes_on_the_results": {"notes": ["The free electrons' plasma energy is 4.14 eV (4.3 across c and 3.8 along c). The plasmon is given for light polarised across c, where the crystal conducts best. With the transitions between bands, the lowest plasmon lies at 17.35 eV, where that polarisation's ε₁ rises through zero and ε₂, with the free electrons' part, is 0.32.", "For light polarised across c, the ε₂ of the transitions between bands is already over 1 at 0.3 eV, the lowest energy that is looked at, so no onset is given. A clear window, in which it stays under 1 just above the plasmon, is looked for only where the plasmon lies under 5 eV.", "The absorption of a small sphere of it in water has no strong, clear peak between 0.5 and 5 eV, but rises to 58 μm² per μm³ by 5 eV. The sphere's plasmon needs ε₁ near −3.5 and a small ε₂.", "The remaining notes are on the crystal's structure and ground state.", "The crystal lies 45 meV per atom above another structure of this formula, one from the Materials Project in space group Pnma."]}, "run_times": {"this_property": ["r²SCAN single point with independent-particle optics (32 atoms, 160 k-points, 80-point k-mesh for the optics, 289 bands, k·p interpolation between the k-points): 99 s on 16 vCPUs (AMD EPYC)."]}}